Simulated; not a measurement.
{"step": "cyclo[C(C(C)(CH2))CCC(CH3)(O)CHCH]* + O* → cyclo[C(C(C)(CH))CCC(CH3)(O)CHCH]* + OH*", "face": "Ru(10-11)", "about": "Part of a network of reactions for the thermal atomic layer deposition of Ru on itself. The slab was cut from the crystal at rev-vdW-DF2's lattice (a = 2.711, c = 4.276 Å), and is 6.5 Å thick, with its lowest 50% of atoms held. In rev-vdW-DF2 its surface energy is 10% above that of the lowest face that was tried, (0001). In rev-vdW-DF2's tests of this slab with Cl, CO and an adatom, a finer k-mesh than the energies' moved an energy of adsorption by up to 0.02 eV (1.0%), a wider cell (where the site was the same) by 0.008 eV (0.4%), and more held layers by 0.09 eV (4.8%), where the percentages are of those energies' mean size.", "method": "Plane-wave PAW DFT in our DFT code. rev-vdW-DF2 made the structures and vibrations, from starts that learned potentials proposed, and r²SCAN+rVV10, optB88-vdW and RPBE are single points on those structures. optB88-vdW is close kin to rev-vdW-DF2, so their agreement shows little, and RPBE has no dispersion, so it binds large fragments too weakly. A star marks what is adsorbed. Each fragment is alone in its cell on a clean face, where a film that grows is crowded and rough. Energies are electronic, with no zero-point energy unless they say so. The slab is Ru96, with its lowest 48 atoms held, in a cell of 1.59 nm² by 25 Å, with a dipole correction. Its k-mesh is 2×2 shifted for structures and 2×2 shifted for energies, which are extrapolated from a Gaussian smearing of 0.2 eV. Each energy had a search for lower electronic states. rev-vdW-DF2's also tested for a magnet, and the other methods have spin only where it found one. Wavenumbers are with the slab held still, so by the reduced mass the stretch of a bond to one of its atoms is too low, by up to about half where that atom is much the lighter. Reactants and products are each at their lowest found, and apart, from runs that aren't among those timed here. Atoms count as bonded within 1.22 times the sum of their covalent radii plus 0.1 Å, and hollows of different stacking aren't told apart.", "search": "The learned potential PET-MAD began 18 scans and 40 guesses with the bonds half made, and refined the lowest, which it also tried at 24 other places. Another learned potential climbed from 32 copies of the lowest tops. DFT tried 4 of the lowest paths, and a lower one may exist. Moves between sites and conformers are taken to be faster than the step. One calculator jumped between all these structures, which is the likely cause of any warning on its trajectory's energy.", "known_errors": ["Against 15 barriers of small molecules on Ru, Rh, Ir and NiAl, derived from measurements (three are those of functionals that match molecular beams, one of them RPBE), the mean absolute error was 0.41 eV (46% of the mean size) in rev-vdW-DF2, 0.50 (55%) in r²SCAN+rVV10, 0.35 (39%) in optB88-vdW and 0.16 (18%) in RPBE. On average rev-vdW-DF2 put the 7 from the gas 0.56 eV (77%) too low, the 5 splittings on the surface 0.29 eV (31%) too low and the 3 recombinations 0.28 eV (22%) too high. In rev-vdW-DF2, 29 differences between them of over 0.2 eV (0.87 on average) were 58% off, and 86% had the right sign. So rev-vdW-DF2 missed our pass mark (0.2 eV and 25%, with differences under 50% off and 85% right in sign). RPBE met it. Trends between faces are barely tested. No measured case had a halogen, a precursor or a large ligand, or was on Mo or a silicide.", "A random 162 steps were searched again on PET-MAD alone, about three times as hard and from another seed. In rev-vdW-DF2 its top was over 0.1 eV lower (about 14% of a typical barrier) in 24, and that much higher in 11. Only 10 of the lower ones were converged saddles that lead to the products, and those were at most 0.5 eV lower.", "As a test of the program alone, VASP made r²SCAN+rVV10 single points on the same structures for 1099 steps of smaller fragments without spin. Its barriers differed from our DFT code's by a mean 0.004 eV (0.6% of their mean size), and by at most 0.03."], "outcome": "The top is a saddle that was converged on DFT's forces, with a negative curvature along its mode. DFT relaxations from its two sides gave the structures before and after it. Those could stop at 0.05 eV/Å, so either may be a shelf and no true minimum.", "top_above_the_reactants_eV": {"rev-vdW-DF2": 1.8, "r²SCAN+rVV10": 1.87, "optB88-vdW": 1.85, "RPBE": 1.89, "range": "0.09 eV, 5% of their mean size (0.07 eV without RPBE)"}, "reaction_energy_eV": {"rev-vdW-DF2": 0.68, "r²SCAN+rVV10": 0.59, "optB88-vdW": 0.73, "RPBE": 0.78, "range": "0.19 eV, 27% of their mean size (0.14 eV without RPBE)", "signs": "agree"}, "rates": {"about": "By transition-state theory, at kT/h over the highest in free energy of the top and the two sides, with no tunnelling, diffusion or count of equivalent paths. Where two fragments meet, a constant is per site, and is to be multiplied by both coverages. The adsorbate's atoms vibrate harmonically on a rigid slab, with imaginary modes and those under 50 cm⁻¹ raised to that, which understates the entropy of what is loosely bound.", "°C": [200, 300, 400], "forward": {"rev-vdW-DF2_zero_point_change_to_the_top_eV": -0.17, "rev-vdW-DF2_prefactor_over_the_top_at_300_°C_per_s": "8.3e+12", "log10_rate_constant_per_s": {"rev-vdW-DF2": [-4.6, -1.5, 0.7], "r²SCAN+rVV10": [-5.3, -2.1, 0.2], "optB88-vdW": [-5.1, -1.9, 0.4], "RPBE": [-5.5, -2.2, 0.1], "range": [0.9, 0.7, 0.6], "range_without_RPBE": [0.7, 0.6, 0.5]}}, "backward": {"rev-vdW-DF2_zero_point_change_to_the_top_eV": -0.15, "rev-vdW-DF2_prefactor_over_the_top_at_300_°C_per_s": "3.4e+12", "log10_rate_constant_per_s": {"rev-vdW-DF2": [2.1, 4.0, 5.2], "r²SCAN+rVV10": [0.5, 2.6, 4.1], "optB88-vdW": [2.1, 3.9, 5.2], "RPBE": [2.3, 4.1, 5.4], "range": [1.8, 1.5, 1.3], "range_without_RPBE": [1.6, 1.4, 1.1]}}}, "in_rev-vdW-DF2": {"apart": {"cyclo[C(C(C)(CH2))CCC(CH3)(O)CHCH]*": "C to 4 Ru; C to 1 Ru (×5); C to 2 Ru (×2); O to 2 Ru", "O*": "O to 3 Ru", "cyclo[C(C(C)(CH))CCC(CH3)(O)CHCH]*": "C to 4 Ru; C to 2 Ru (×4); C to 1 Ru (×3); O to 2 Ru", "OH*": "O to 3 Ru"}, "along_the_path": {"before": {"eV_against_the_top_on_the_structures_mesh": -1.5, "parting_C3–H5_Å": 1.1, "forming_H5–O19_Å": 2.37, "bonded": "C to 4 Ru; C to 1 Ru (×5); C to 2 Ru (×2); O to 2 Ru; O to 3 Ru"}, "top": {"eV_against_the_top_on_the_structures_mesh": 0.0, "parting_C3–H5_Å": 1.56, "forming_H5–O19_Å": 1.14, "bonded": "C to 4 Ru; C to 1 Ru (×5); C to 2 Ru (×2); O to 2 Ru (×2)"}, "after": {"eV_against_the_top_on_the_structures_mesh": -0.33, "parting_C3–H5_Å": 3.54, "forming_H5–O19_Å": 0.97, "bonded": "C to 4 Ru; C to 1 Ru (×5); C to 2 Ru (×2); O to 2 Ru; O to 3 Ru"}}, "at_the_top": {"bonds_to_the_slab_Å": {"C1–Ru(s)": [2.12, 2.15, 2.16, 2.23], "C2–Ru(s)": [2.12], "C3–Ru(s)": [2.05], "C6–Ru(s)": [2.26], "C7–Ru(s)": [2.08, 2.22], "C8–Ru(s)": [2.08, 2.2], "O14–Ru(s)": [2.04, 2.16], "C15–Ru(s)": [2.14], "C17–Ru(s)": [2.35], "O19–Ru(s)": [2.05, 2.1]}, "own_bonds_Å": {"C1–C2": 1.5, "C2–C3": 1.47, "C2–C6": 1.49, "C6–C7": 1.47, "C7–C8": 1.42, "C8–C9": 1.53, "C9–C10": 1.52, "C9–O14": 1.47, "C9–C15": 1.54, "C6–C17": 1.49, "C15–C17": 1.45, "H5–O19": 1.14}, "bader_charge_e": -2.63, "bader_charges_e": {"C1": -0.55, "C2": -0.07, "C3": -0.35, "C6": -0.08, "C7": -0.27, "C8": -0.3, "C9": 0.46, "C10": 0.03, "O14": -0.93, "C15": -0.13, "C17": -0.14, "O19": -0.95}, "work_function_eV": {"clean": 5.2, "with_it": 4.78}, "d_band_centre_of_the_bonded_atoms_when_clean_eV": -1.37, "largest_move_of_a_slab_atom_Å": 0.16, "wavenumbers_cm-1": "1151i 145 160 185 218 229 241 275 290 296 341 364 413 432 459 462 475 495 507 531 546 559 570 586 629 648 655 700 722 778 792 847 886 902 929 1015 1023 1045 1067 1082 1102 1150 1157 1184 1252 1298 1317 1326 1345 1422 1431 2943 2964 2980 2998 3018 3025", "structure_Å": "C1 0.00 0.00 0.90; C2 1.26 -0.10 1.70; C3 1.91 -1.40 1.88; H4 2.63 -1.48 2.71; H5 0.79 -2.48 1.88; C6 2.04 1.16 1.74; C7 3.49 1.19 1.44; C8 4.27 2.38 1.47; C9 3.75 3.64 2.19; C10 4.25 3.72 3.63; H11 5.35 3.74 3.64; H12 3.87 4.64 4.10; H13 3.89 2.85 4.20; O14 4.25 4.84 1.51; C15 2.22 3.68 2.10; H16 1.78 4.47 2.73; C17 1.41 2.48 1.96; H18 0.45 2.47 2.49; O19 -0.06 -3.10 1.42; Ru(s) 1.70 0.30 -0.33; Ru(s) -0.08 -1.83 -0.25; Ru(s) -2.07 -0.12 0.06; Ru(s) -0.35 1.95 0.07; Ru(s) 2.61 -2.20 0.13; Ru(s) 3.46 2.36 -0.44; Ru(s) 4.32 -0.11 0.05; Ru(s) 5.97 2.02 0.14; Ru(s) 5.18 4.48 -0.27; Ru(s) 3.17 6.11 0.13; Ru(s) 1.40 3.98 0.14; Ru(s) 0.84 -4.28 0.02"}}, "notes": ["Whatever has over nine atoms other than H is in a wider cell than the rest. Each energy is taken against its own cell's clean slab."], "run_times": ["a search for a fragment's poses with the learned potential PET-MAD (114 atoms): 832 s on 16 vCPUs (Intel Xeon).", "a search for a step's saddles with the learned potential PET-MAD (115 atoms): 1,467 s on 16 vCPUs (Intel Xeon).", "rev-vdW-DF2 search for a saddle and its ends in our DFT code, with the learned potential PET-MAD choosing the steps, 2 runs (115 atoms): 2,165 to 2,834 s each on 16 vCPUs (AMD EPYC, Intel Xeon).", "rev-vdW-DF2 relaxation of a slab in our DFT code (96 atoms): 107 s on 16 vCPUs (Intel Xeon).", "rev-vdW-DF2 single point on a slab in our DFT code, with a search for lower electronic states, 3 runs (96 to 115 atoms): 45 to 822 s each on 16 vCPUs (AMD EPYC, Intel Xeon).", "r²SCAN+rVV10 single point on a slab in our DFT code, with a search for lower electronic states, 2 runs (96 to 115 atoms): 303 to 422 s each on 16 vCPUs (AMD EPYC, Intel Xeon).", "optB88-vdW single point on a slab in our DFT code, with a search for lower electronic states, 2 runs (96 to 115 atoms): 58 to 100 s each on 16 vCPUs (AMD EPYC).", "RPBE single point on a slab in our DFT code, with a search for lower electronic states, 2 runs (96 to 115 atoms): 39 to 214 s each on 16 vCPUs (AMD EPYC, Intel Xeon).", "searches for saddles and their ends with a learned potential, and not DFT (115 atoms): 16 s on one shared H100.", "rev-vdW-DF2 force constants of an adsorbate by finite differences in our DFT code, 4 runs (115 atoms): 1,107 to 3,500 s each on 16 vCPUs (AMD EPYC, Intel Xeon)."]}